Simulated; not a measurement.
{"formula": "Ba6IrPd2Au", "space_group": "R3", "property": "Bader charges", "method": {"name": "r²SCAN, with Bader's analysis of the density", "program": "our DFT code", "known_error": "In our tests on over 100 crystals, our DFT code's and VASP's mean charges of an element differed by 0.01 e in the median, and by about 0.3 e at most, in perchlorates, where our DFT code's match a calculation with all the electrons."}, "notes": ["A Bader charge is not an oxidation state: in a salt it's usually smaller, and in an alloy it also counts how the atoms share the space.", "Our own script averages the atoms' charges, and gives any maximum of the density on a bond between two like atoms of a non-metal or metalloid to those atoms.", "Electrons between the atoms, as in an electride, count as an atom's unless the density has a maximum there.", "The values leave out spin–orbit coupling."], "caution": "The crystal's structure or ground state is in some doubt; see the notes after the results.", "values": {"mean_charges_e": {"Ba": 1.04, "Ir": -1.94, "Pd": -1.5, "Au": -1.31}, "mean_basin_volumes_Å3": {"Ba": 36.8, "Ir": 44.3, "Pd": 44.2, "Au": 47.4}}, "structure": {"cell": {"a": 7.868, "c": 22.415}, "sites": [["Ba", "9b", 0.0051, 0.326, 0], ["Ba", "9b", 0.0083, 0.6963, 0.8408], ["Ir", "3a", 0, 0, 0.9241], ["Pd", "3a", 0, 0, 0.2529], ["Pd", "3a", 0, 0, 0.7461], ["Au", "3a", 0, 0, 0.4246]], "relaxed_in": "r²SCAN", "starting_structure": "a calculated one from the Alexandria database"}, "ground_state": {"method": "r²SCAN", "program": "our DFT code", "energy_above_hull_meV_per_atom": 57, "magnetic_order": "ferromagnetic", "kind_of_order_is_decided_in_this_method": false}, "notes_on_the_results": {"notes": ["The remaining notes are on the crystal's structure and ground state.", "The magnetic order is undecided, since no order with opposed spins was tried. DFT often gives a metal weak moments that the real one lacks, so this one's may not be real."]}, "run_times": {"this_property": ["Our DFT code, r²SCAN single point with Bader charges (10 atoms, 245 k-points, spin-polarised): 82 s on 16 vCPUs (AMD EPYC)."]}}